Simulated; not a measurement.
{"formula": "Ca2Pt2Ge", "space_group": "Fdd2", "property": "band gap", "method": {"name": "HSE06, without phonons or spin–orbit coupling", "program": "dft", "known_error": "In our tests HSE06 closed several narrow gaps, of up to 0.3 eV, and an optical one of 0.75 eV. A zero can also be false where the real crystal has a lower symmetry."}, "structure": {"cell": {"a": 9.804, "b": 15.662, "c": 5.562}, "sites": [["Ca", "16b", 0.0836, 0.2041, 0], ["Pt", "16b", 0.0896, 0.1265, 0.5016], ["Ge", "8a", 0, 0, 0.275]], "relaxed_in": "r²SCAN", "starting_structure": "a guess, made by putting other elements into another crystal's structure, and relaxing or resizing it with learned potentials"}, "values": {"band_gap_eV": 0.0, "band_gap_with_spin_orbit_eV": null}, "ground_state": {"method": "r²SCAN", "program": "dft", "energy_above_hull_meV_per_atom": 10, "band_gap_eV": 0.0, "band_gap_with_spin_orbit_eV": 0.0, "magnetic_order": "none"}, "notes_on_the_results": {"notes": ["HSE06 with spin–orbit coupling wasn't run, since so plain a metal would have no gap with it either.", "The remaining notes are on the crystal's structure and ground state.", "The crystal lies 10 meV per atom above another structure of this formula, one from the Materials Project in space group C2/c."]}, "run_times": {"this_property": ["HSE06 single point with band energies (10 atoms, 75 k-points, bands at 13 k-points): 35 s on 16 vCPUs (AMD EPYC)."]}}